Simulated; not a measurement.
{"formula": "In2SbTe", "space_group": "P4/mmm", "property": "Mössbauer parameters", "of": {"nucleus": "121Sb"}, "method": {"name": "r²SCAN+rVV10", "program": "dft", "known_error": "In our tests its isomer shifts missed 16 measured ones by 0.5 mm/s on average, and its quadrupole couplings missed 83 measured ones of various elements, three of them Sb's, by 10% in the median."}, "notes": ["The parameters are for atoms at rest. Velocities are for the γ ray of 37.13 keV. The coupling is eQVzz, for the ground level's tabulated quadrupole moment Q of −543 mb (Stone, IAEA, INDC(NDS)-0833, 2021).", "The isomer shift is against InSb, from the density at the nucleus by a straight line that is fitted to the measured shifts of 16 sites. In our tests that line put InSb itself at +0.47 mm/s, and not at zero. How well it ranks similar crystals hasn't been tested.", "Spin–orbit coupling is left out, which can move the gradients at and beside In, Sb and Te. In our tests it moved some heavy elements' by next to nothing, and Bi's in Bi₂Se₃ by over half."], "caution": "Some of these results are doubtful; see the notes after them.", "values": {"sites": {"Sb": {"isomer_shift_mm_per_s": -0.81, "quadrupole_coupling_mm_per_s": -0.68}}}, "structure": {"cell": {"a": 4.324, "c": 6.1}, "sites": [["In", "1a", 0, 0, 0], ["In", "1d", 0.5, 0.5, 0.5], ["Sb", "1b", 0, 0, 0.5], ["Te", "1c", 0.5, 0.5, 0]], "relaxed_in": "r²SCAN+rVV10", "starting_structure": "a calculated one from the Alexandria database"}, "ground_state": {"method": "r²SCAN+rVV10", "program": "dft", "energy_above_hull_meV_per_atom": 67, "magnetic_order": "none"}, "notes_on_the_results": {"notes": ["At Sb, a coarser mesh of k-points changes the quadrupole coupling by 0.29 mm/s.", "So its gradient, in 10²¹ V/m², isn't given as a value: Vzz = +1.55 along c (towards a neighbouring In) and η = 0.", "By Löwdin's projections, Sb's valence shell holds 1.56 s and 3.44 p electrons, of which the p orbital along the axis of Vzz holds 1.14 electrons, and the two across it 1.15 each on average. These counts move charge from anions to cations, so they compare only between sites with like neighbours, and to about 0.03 electron. In our tests an imbalance of under 0.2 electron followed the gradient poorly. In a few test crystals an s electron was worth about −19 mm/s of shift, and a p electron +1."]}, "run_times": {"this_property": ["r²SCAN+rVV10 single point with electric field gradients, 2 runs (4 atoms): 8 s (3,528 k-points) and 9 s (8,424 k-points) on 16 vCPUs (AMD EPYC).", "r²SCAN+rVV10 single point (4 atoms, 1,792 k-points): 19 s on 4 vCPUs (AMD EPYC).", "Together these used 5.8 vCPU-minutes."]}}